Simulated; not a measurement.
{"formula": "Ti2Co3In", "space_group": "P-3m1", "property": "magnetic ground state among collinear orders", "method": {"name": "r²SCAN", "program": "dft", "known_error": "On metals of V to Ni other than oxides and halides in our tests, it told rightly whether a magnet has a net moment or is an antiferromagnet in 82 of 96, made strong magnets' net moments 14% too large on average, and gave moments to 13 of 22 that have no magnetic order. Its competing phases and elements may have used any of our builds. Put on one zero, their energies agreed within 0.13 meV per atom in nine of ten, but about one magnetic run in fifty ended in another state."}, "notes": ["The moments are spins alone, and a site's is that within a sphere whose radius is about 0.4 of its atom's shortest bond.", "A label such as Ti1 counts that element's sites, in the structure's order.", "The polarisation is averaged over about 0.1 eV.", "Moments that are too large can reverse the polarisation's sign, as they do in iron.", "r²SCAN puts the magnetic metals Cr, Fe and Co too low in energy beside many of their compounds, so one that has been made can seem unstable, most of all where that element is among its competing phases.", "In our tests r²SCAN made most magnetic metals' net moments too large, a few by over half. A weak moment can be several times too large, and even a large one may not be real."], "caution": "Some of these results are doubtful; see the notes after them.", "structure": {"cell": {"a": 4.252, "c": 10.496}, "sites": [["Ti", "1a", 0, 0, 0], ["Ti", "1b", 0, 0, 0.5], ["Ti", "2d", "1/3", "2/3", 0.1697], ["Co", "2c", 0, 0, 0.237], ["Co", "2d", "1/3", "2/3", 0.418], ["Co", "2d", "1/3", "2/3", 0.9262], ["In", "2d", "1/3", "2/3", 0.6684]], "relaxed_in": "r²SCAN", "starting_structure": "a guess, made by putting other elements into another crystal's structure, and relaxing or resizing it with learned potentials"}, "values": {"magnetic_order": "ferromagnetic", "kind_of_order_is_decided_in_this_method": false, "net_moment_μB_per_formula_unit": 2.01, "magnetisation_T": 0.29, "site_moments_μB": {"Ti1": -0.41, "Ti2": -0.43, "Ti3": -0.39, "Co1": 1.14, "Co2": 1.11, "Co3": 1.28}, "spin_polarisation_at_fermi_level_percent": 89, "list_of_orders": [{"order": "parallel spins", "energy_meV_per_magnetic_atom": 0}, {"order": "spins opposed in none of the Co3–Co3 pairs at 2.90 Å and all of the Co2–Co2 pairs at 3.00 Å (no moment on Ti)", "energy_meV_per_magnetic_atom": 2.9}, {"order": "spins opposed in all of the Co2–Ti2 pairs at 2.60 Å, 1/6 of the Co3–Co3 pairs at 2.90 Å and 1/6 of the Co2–Co2 pairs at 3.00 Å (0.5 μB on only half of the Ti)", "energy_meV_per_magnetic_atom": 16.9}]}, "ground_state": {"method": "r²SCAN", "program": "dft", "energy_above_hull_meV_per_atom": 12}, "notes_on_the_results": {"notes": ["By their coarse meshes of k-points, the list's energies can be several meV off.", "Learned potentials relaxed some other structures of this formula and put them higher, and DFT didn't calculate them, so one may still be lower.", "The magnetic order is undecided, since the lowest states are too close to rank with confidence. One of them has opposed spins and no net moment, and the values are for another. The opposed moments on Ti are too small to count in the order's name, and over 0.5 μB they would make it ferrimagnetic.", "This is the lowest state found from 35 collinear starts. The list's distances and energies, per Co, are from rougher runs with fewer k-points, on the structure relaxed from parallel spins. With the two compared states relaxed and with the full k-points, the best other state lies 1.6 meV per Co higher. The best other state turns over less often than the simplest orders do, as with two layers up and two down, or unevenly, as with one spin in four. Against parallel spins, the lowest of the simplest lies at +21 meV per Co with the full k-points. The list leaves out further states, from +30 up.", "The minority spin has a gap of 0.64 eV, with the Fermi level within 0.05 eV of its lower edge."]}}